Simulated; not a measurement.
{"formula": "HgC4N2H4Br2", "space_group": "C2/m", "property": "one free layer's structure and bands, and the energy to peel it off the crystal", "method": {"name": "r²SCAN+rVV10, with HSE06 for the gap that is marked so", "program": "dft", "known_error": "In our tests its exfoliation energies lay within the wide scatter of measurements for three crystals and 35% under the one measurement for a fourth, the gaps of 11 monolayers were on average a fifth narrower than tunnelling spectra give on a substrate (which itself narrows them), and the ionisation energies of three dichalcogenides were within 0.15 eV of the usual values on a substrate, so that with the narrow gaps their affinities came out 0.4 to 0.6 eV too large, while wide-gap BN's ionisation energy was 1.5 eV too small. Those tests were all without HSE06."}, "notes": ["X lies along the layer's a, and Y along its b.", "The layer's other figures leave out spin–orbit coupling.", "The shortest contact between the crystal's layers is H–H.", "The layer was relaxed with about 14 Å of vacuum between its images, keeping its symmetry, and wasn't tested for distortions or unstable vibrations. Its cell is converged to about 0.3% by its stress, with any steps made between relaxations in fixed cells.", "The space group and the ground state are the bulk crystal's, as are the sizes of the errors in the later notes, though their warnings about the method hold for the layer too.", "The remaining notes are on the crystal's structure and ground state.", "The gap in r²SCAN+rVV10 is typically 20 to 30% too narrow, by our tests."], "caution": "Some of these results are doubtful; see the notes after them.", "values": {"exfoliation_energy_meV_per_Å2": 18.2, "exfoliation_energy_meV_per_atom": 42, "layer_band_gap_eV": 1.86, "layer_gap_is_direct": false, "layer_least_direct_gap_eV": 2.14, "layer_valence_top_at": "Γ", "layer_conduction_bottom_at": "X", "layer_band_gap_hse06_eV": 2.73, "layer_band_gap_with_spin_orbit_eV": 1.82, "layer_ionisation_energy_eV": 5.86, "layer_electron_affinity_eV": 4.0, "layer_magnetic_order": "none", "layer_thickness_between_outermost_nuclei_Å": 4.12, "layer_strain_when_freed_percent": {"least": -0.4, "greatest": 0.9}, "layer_spacing_in_the_crystal_Å": 6.11, "shortest_contact_between_layers_Å": 2.74}, "structure": {"free_layer": {"layer_group_in_its_standard_setting": "pmmm", "cell": {"a": 3.89, "b": 7.736, "gamma": 90.0}, "columns": ["element", "x", "y", "height_Å"], "atoms": [["Hg", 0.0, 0.0, 0.0], ["C", 0.0, 0.4102, -1.145], ["C", 0.0, 0.5898, -1.145], ["C", 0.0, 0.4102, 1.145], ["C", 0.0, 0.5898, 1.145], ["N", 0.0, 0.3226, 0.0], ["N", 0.0, 0.6774, 0.0], ["H", 0.0, 0.335, -2.061], ["H", 0.0, 0.665, -2.061], ["H", 0.0, 0.335, 2.061], ["H", 0.0, 0.665, 2.061], ["Br", 0.5, 0.0, -1.978], ["Br", 0.5, 0.0, 1.978]], "relaxed_in": "r²SCAN+rVV10"}, "bulk_crystal": {"cell": {"a": 12.265, "b": 7.67, "c": 3.905, "beta": 94.79}, "sites": [["Hg", "2a", 0, 0, 0], ["C", "8j", 0.0881, 0.4094, 0.9233], ["N", "4g", 0, 0.3207, 0], ["H", "8j", 0.159, 0.3357, 0.859], ["Br", "4i", 0.1637, 0, 0.5308]], "relaxed_in": "r²SCAN+rVV10", "starting_structure": "a measured one from the Crystallography Open Database"}}, "ground_state": {"method": "r²SCAN+rVV10", "program": "dft", "energy_above_hull_meV_per_atom": 249, "magnetic_order": "none"}, "notes_on_the_results": {"notes": ["The layer changes its shape when it's freed, with atoms moving by up to 0.7 Å.", "Where the edges lie is less sure than the gap, since other valleys may come close.", "In HSE06, by the DFT code, at the same positions and without spin–orbit coupling, the layer's gap is 2.73 eV, indirect by 0.32 eV. The crystal's gap in HSE06 is 3.07 eV.", "In the DFT code's r²SCAN+rVV10, the layer's gap is 1.82 eV with spin–orbit coupling and 1.86 eV without.", "The remaining notes are on the crystal's structure and ground state.", "Learned potentials relaxed some other structures of this formula and put them higher, and DFT didn't calculate them, so one may still be lower."]}, "run_times": {"this_property": ["r²SCAN+rVV10 single point, 5 runs (13 atoms): from 11 s (18 k-points, cell with vacuum) to 18 s (90 k-points) on 4 vCPUs (AMD EPYC), summing to 69 s.", "r²SCAN+rVV10 single point (13 atoms, 90 k-points): 6 s on 16 vCPUs (AMD EPYC).", "r²SCAN+rVV10 relaxation in a fixed cell, 4 runs (13 atoms, 18 k-points, cell with vacuum): from 8 s (5 steps) to 17 s (11 steps) on 16 vCPUs (AMD EPYC), summing to 41 s.", "r²SCAN+rVV10 single point with band energies, 4 runs (13 atoms, 18 k-points, cell with vacuum): from 9 s (bands at 44 k-points) to 12 s (bands at 45 k-points) on 16 vCPUs (AMD EPYC), summing to 44 s.", "r²SCAN+rVV10 single point with band energies, 2 runs (13 atoms, 18 k-points, bands at 10 k-points, cell with vacuum): 16 to 25 s each on 4 vCPUs (AMD EPYC).", "HSE06 single point with band energies (13 atoms, 24 k-points, bands at 5 k-points, cell with vacuum): 20 s on 32 vCPUs (AMD EPYC).", "HSE06 single point with band energies (13 atoms, 54 k-points, bands at 5 k-points): 16 s on 16 vCPUs (AMD EPYC).", "r²SCAN+rVV10+SOC single point with band energies (13 atoms, 12 k-points, bands at 12 k-points, cell with vacuum): 19 s on 16 vCPUs (AMD EPYC).", "Together these used 52 vCPU-minutes."]}}